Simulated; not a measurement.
{"material": "amorphous SiO₂/largely crystalline HfO₂ with an oxide layer of 75% Ba and 25% B", "family": "dipole layers between amorphous silica and largely crystalline hafnia", "design": {"dopant": "B", "codopant": "Ba", "share": 75}, "added_cations_1e14_per_cm2": {"B": 1.81, "Ba": 5.44}, "method": "Learned potentials made this structure. NEP89 quenched the two films, and PET-MAD relaxed them, and then, with every mass set to 25 u, melted the middle of the stack at 5000 K, held it at 3200 K for 4.5 ps, cooled it to 1400 K in 9 ps and then to 100 K, and relaxed it. r²SCAN at 500 eV (PAW, Γ point, dipole correction) then relaxed it for up to 12 steps, towards 0.12 eV/Å. Atoms tagged 0 stayed where the potentials put them, and those tagged 2 moved as one body. The undoped stacks' and crystalline oxides' values were calculated beforehand in the DFT code, with the same PAW files. A threshold shift is the vacuum step of a blank, which is the same stack with a layer of HfO₂, less this stack's.", "check_against_measurements": "This method missed its check: for six elements, differences between mean shifts were 0.32 V off, where 0.25 was allowed and predicting no change gives 0.44. That supports a large change's direction, and not its size. The other quantities are unchecked. No measured shift was compared for B. No measured shift was compared for Ba.", "limits": "There is no silicon channel, gate metal or fixed charge, and the layer was put at the interface by hand. The potentials have no explicit long-range electrostatics. PET-MAD's energies favour large dipoles more than r²SCAN's do, so it probably exaggerates differences between layers. The slab's free faces can set its gap. The melt's height is fixed by an assumed volume for each oxide, which the added thickness mostly repeats.", "note": "This is one small glass. Its step scatters from glass to glass by 0.6 to 1.2 V, depending on the layer, so only the mean of many is a prediction. A state's shares are as the DFT code divides it among the atoms, and another division would give other shares.", "zero_of_the_shifts": "The blank only adds HfO₂ to HfO₂, which should shift nothing, yet its vacuum step lies 0.26 ± 0.05 V from that of the stack with no layer, for an unknown cause. So the zero of these shifts is unsure by about that much, and those from the blank were mostly more negative than the measured ones.", "threshold_shift_of_all_cells_V": {"mean": -1.201, "standard_error": 0.093, "cells": 127, "mean_from_the_stack_with_no_layer": -0.94}, "r2SCAN": {"vacuum_step_hafnia_less_silica_eV": 0.238, "slab_gap_eV": 3.753, "highest_filled_state_shares": {"O": 0.95, "Si": 0.0, "Hf": 0.05, "Ba": 0.0, "B": 0.0}, "lowest_empty_state_shares": {"O": 0.7, "Si": 0.25, "Hf": 0.0, "Ba": 0.04, "B": 0.0}, "threshold_shift_V": -1.738, "largest_force_left_eV_per_angstrom": 0.151, "dopants": {"B": {"effective_coordination_number": 2.93, "oxygen_bond_angstrom": 1.381, "share_of_its_oxygens_on_Si": 0.0, "share_of_its_oxygens_on_Hf": 0.83}, "Ba": {"effective_coordination_number": 5.09, "oxygen_bond_angstrom": 2.661, "share_of_its_oxygens_on_Si": 0.36, "share_of_its_oxygens_on_Hf": 0.64}}, "Si_O_Si_bridges": 46, "oxygens_on_one_Si": 4, "O_O_bonds": 0}, "structure_from_the_learned_potentials": {"cell_angstrom": [10.5, 10.5, 29.0], "elements": "O Si O O O O Si O O O Si O O O Si O O Si O Si O Si O O O Si O Si Si O Si Si O O O O Si O O O O O Si O O O O O Si Si Si Si O O O O O O O O Si O O Si Si Si O O Si O Si O O Hf O Hf Hf Hf Hf O Hf O Hf Hf O O Hf O Hf O Hf O Hf O O Hf O O O Hf O Hf O O O O O O O O O O Hf O O O O O O O O O O O Hf Hf Hf O Hf O O Hf O O O O Hf O Hf O Hf O O O Ba Ba O O Ba Ba O O B Ba O O O Ba O O B", "tags": "01010000100110100100010101110100001000111101111011010101101111101001001111221122122112121211222211111221222112212122211112221221111212111222212111111111111111111", "positions_angstrom": [[2.121, 7.28, 5.024], [6.449, 9.187, 9.638], [10.264, 1.556, 7.76], [4.273, 3.028, 13.075], [2.691, 8.242, 7.514], [8.355, 8.876, 6.579], [4.831, 10.38, 5.908], [0.05, 10.174, 5.799], [8.256, 10.45, 12.046], [6.27, 8.581, 8.147], [0.687, 0.964, 6.536], [2.475, 9.222, 11.517], [1.258, 2.432, 9.801], [10.127, 7.461, 5.396], [1.471, 8.464, 12.593], [0.096, 8.623, 7.811], [5.405, 4.219, 6.174], [5.12, 5.478, 10.046], [1.073, 3.748, 7.364], [0.381, 2.865, 8.519], [3.674, 9.359, 5.33], [9.042, 3.855, 10.553], [3.021, 3.514, 5.501], [8.215, 2.45, 10.597], [0.8, 4.905, 5.041], [5.707, 3.408, 12.34], [6.505, 4.338, 13.355], [3.268, 1.735, 13.007], [0.868, 6.426, 5.608], [5.326, 4.034, 10.816], [1.425, 3.586, 5.789], [3.498, 0.993, 8.131], [4.831, 1.484, 5.434], [4.603, 10.494, 7.501], [6.908, 0.251, 9.882], [6.742, 6.724, 6.417], [9.913, 8.779, 6.349], [4.023, 2.496, 7.733], [3.324, 0.553, 9.671], [1.859, 4.674, 10.896], [8.573, 9.107, 14.294], [8.438, 5.374, 10.736], [6.857, 8.356, 6.661], [3.72, 6.223, 10.358], [1.703, 6.884, 12.182], [9.72, 3.856, 9.091], [6.127, 6.44, 10.882], [1.055, 6.288, 7.227], [2.168, 6.244, 10.761], [7.68, 6.819, 10.993], [1.317, 7.613, 8.117], [8.837, 9.016, 12.735], [0.813, 2.128, 5.386], [10.425, 8.965, 12.289], [2.126, 0.716, 7.278], [4.062, 0.587, 12.145], [1.9, 2.31, 12.304], [6.137, 9.443, 5.665], [6.386, 1.875, 12.144], [1.377, 7.123, 9.649], [3.724, 10.082, 10.916], [10.189, 3.601, 11.702], [10.264, 3.572, 15.631], [5.452, 5.758, 6.788], [7.458, 1.115, 11.167], [3.242, 7.932, 5.996], [4.287, 6.706, 6.181], [5.012, 9.158, 10.474], [4.372, 2.923, 6.19], [5.309, 5.519, 8.394], [1.211, 3.25, 11.21], [7.699, 8.218, 10.132], [4.25, 4.486, 20.208], [7.704, 5.921, 18.581], [2.619, 3.452, 21.954], [4.369, 4.866, 22.44], [2.256, 8.356, 16.194], [9.554, 3.292, 19.856], [4.368, 10.113, 22.454], [6.123, 5.978, 22.16], [6.064, 8.513, 19.855], [9.618, 3.448, 21.958], [0.868, 4.863, 22.44], [2.717, 8.472, 19.875], [2.479, 4.607, 18.336], [2.618, 0.726, 22.158], [9.586, 8.416, 19.862], [4.368, 8.739, 23.925], [1.05, 0.434, 18.452], [7.865, 3.49, 23.913], [4.423, 0.722, 18.565], [6.088, 9.941, 18.316], [9.62, 2.197, 23.542], [2.618, 8.7, 21.97], [4.365, 3.494, 23.911], [0.87, 10.111, 22.454], [1.144, 9.95, 16.604], [4.139, 8.444, 15.663], [0.679, 2.038, 19.944], [0.916, 6.032, 18.352], [7.76, 5.573, 16.58], [7.871, 4.864, 22.444], [0.868, 6.298, 23.971], [8.223, 4.763, 20.208], [4.369, 1.055, 23.97], [6.116, 3.453, 21.956], [6.116, 8.701, 21.97], [9.524, 6.876, 18.381], [6.025, 7.06, 18.217], [0.869, 1.053, 23.972], [0.872, 3.492, 23.911], [2.879, 9.794, 18.324], [2.619, 7.444, 23.549], [2.751, 7.213, 18.097], [7.874, 6.297, 23.974], [9.618, 0.72, 22.163], [6.121, 0.726, 22.16], [0.946, 7.366, 19.901], [4.368, 7.307, 20.093], [0.969, 9.853, 20.25], [4.859, 1.529, 16.82], [9.62, 5.976, 22.156], [9.617, 8.697, 21.969], [4.369, 6.299, 23.97], [4.329, 5.853, 18.419], [7.867, 10.111, 22.456], [6.119, 2.201, 23.541], [4.401, 9.913, 20.347], [2.314, 3.285, 19.879], [7.774, 7.413, 20.046], [2.934, 1.205, 14.449], [2.62, 2.202, 23.54], [9.66, 9.836, 18.38], [2.618, 5.978, 22.155], [0.807, 4.637, 20.281], [0.11, 1.916, 17.277], [7.94, 0.369, 18.295], [7.869, 1.052, 23.976], [9.62, 7.444, 23.549], [0.869, 8.739, 23.925], [6.121, 7.447, 23.551], [4.526, 5.162, 16.563], [7.864, 8.738, 23.927], [7.866, 9.878, 20.288], [6.816, 3.225, 16.298], [9.664, 6.032, 14.883], [7.811, 0.821, 16.387], [8.227, 7.463, 12.398], [2.846, 3.194, 16.097], [5.549, 10.431, 15.033], [6.035, 4.361, 18.756], [8.179, 2.151, 19.016], [10.309, 3.216, 16.928], [10.173, 0.632, 14.975], [1.678, 8.568, 14.175], [1.046, 6.656, 16.392], [10.116, 4.164, 17.971], [5.829, 6.578, 15.073], [5.022, 2.31, 19.663], [2.656, 1.831, 18.464], [5.265, 3.639, 19.64]]}, "structure_after_r2SCAN": {"cell_angstrom": [10.5, 10.5, 29.0], "elements": "O Si O O O O Si O O O Si O O O Si O O Si O Si O Si O O O Si O Si Si O Si Si O O O O Si O O O O O Si O O O O O Si Si Si Si O O O O O O O O Si O O Si Si Si O O Si O Si O O Hf O Hf Hf Hf Hf O Hf O Hf Hf O O Hf O Hf O Hf O Hf O O Hf O O O Hf O Hf O O O O O O O O O O Hf O O O O O O O O O O O Hf Hf Hf O Hf O O Hf O O O O Hf O Hf O Hf O O O Ba Ba O O Ba Ba O O B Ba O O O Ba O O B", "tags": "01010000100110100100010101110100001000111101111011010101101111101001001111221122122112121211222211111221222112212122211112221221111212111222212111111111111111111", "positions_angstrom": [[2.121, 7.28, 5.024], [6.568, 9.258, 9.579], [10.264, 1.556, 7.76], [4.342, 3.111, 12.842], [2.691, 8.242, 7.514], [8.355, 8.876, 6.579], [4.831, 10.38, 5.908], [0.05, 10.174, 5.799], [8.353, 10.545, 11.88], [6.27, 8.581, 8.147], [0.687, 0.964, 6.536], [2.58, 9.207, 11.179], [1.289, 2.466, 9.778], [10.127, 7.461, 5.396], [1.621, 8.619, 12.365], [0.096, 8.623, 7.811], [5.405, 4.219, 6.174], [5.19, 5.554, 10.03], [1.073, 3.748, 7.364], [0.381, 2.865, 8.519], [3.674, 9.359, 5.33], [9.106, 3.947, 10.523], [3.021, 3.514, 5.501], [8.263, 2.555, 10.535], [0.8, 4.905, 5.041], [5.806, 3.402, 12.155], [6.732, 4.239, 13.119], [3.35, 1.816, 12.984], [0.868, 6.426, 5.608], [5.432, 4.081, 10.675], [1.425, 3.586, 5.789], [3.498, 0.993, 8.131], [4.831, 1.484, 5.434], [4.603, 10.494, 7.501], [7.073, 0.318, 9.674], [6.742, 6.724, 6.417], [9.913, 8.779, 6.349], [4.023, 2.496, 7.733], [3.452, 0.679, 9.69], [1.977, 4.696, 10.933], [8.813, 9.293, 14.142], [8.562, 5.488, 10.67], [6.857, 8.356, 6.661], [3.803, 6.306, 10.389], [1.78, 6.981, 12.153], [9.756, 3.908, 9.049], [6.234, 6.523, 10.82], [1.055, 6.288, 7.227], [2.244, 6.272, 10.762], [7.789, 6.916, 10.914], [1.317, 7.613, 8.117], [9.003, 9.164, 12.583], [0.813, 2.128, 5.386], [10.554, 9.046, 12.053], [2.126, 0.716, 7.278], [4.043, 0.556, 12.206], [1.941, 2.288, 12.25], [6.137, 9.443, 5.665], [6.365, 1.825, 11.912], [1.402, 7.077, 9.628], [3.855, 10.157, 10.885], [10.255, 3.657, 11.649], [10.713, 4.106, 15.11], [5.452, 5.758, 6.788], [7.539, 1.175, 10.991], [3.242, 7.932, 5.996], [4.287, 6.706, 6.181], [5.198, 9.294, 10.5], [4.372, 2.923, 6.19], [5.309, 5.519, 8.394], [1.276, 3.282, 11.192], [7.83, 8.282, 10.01], [5.014, 5.11, 19.711], [8.426, 6.591, 18.092], [3.372, 4.141, 21.43], [5.122, 5.555, 21.916], [2.938, 8.874, 15.789], [10.305, 3.962, 19.34], [5.122, 10.802, 21.93], [6.877, 6.667, 21.636], [6.799, 9.187, 19.338], [10.371, 4.137, 21.434], [1.622, 5.552, 21.916], [3.472, 9.154, 19.362], [3.254, 5.232, 17.871], [3.372, 1.415, 21.634], [10.349, 9.062, 19.349], [5.121, 9.428, 23.401], [1.804, 1.056, 17.923], [8.618, 4.18, 23.389], [5.163, 1.385, 18.031], [6.81, 10.59, 17.766], [10.373, 2.886, 23.018], [3.371, 9.389, 21.446], [5.119, 4.183, 23.387], [1.623, 10.801, 21.93], [1.673, 10.305, 16.278], [4.748, 8.989, 15.073], [1.4, 2.7, 19.426], [1.669, 6.629, 17.934], [8.433, 6.192, 16.126], [8.624, 5.553, 21.92], [1.622, 6.987, 23.447], [8.999, 5.452, 19.697], [5.123, 1.744, 23.446], [6.869, 4.143, 21.432], [6.87, 9.39, 21.446], [10.29, 7.512, 17.843], [6.744, 7.738, 17.703], [1.623, 1.743, 23.448], [1.625, 4.181, 23.387], [3.655, 10.435, 17.739], [3.373, 8.134, 23.025], [3.487, 7.847, 17.65], [8.628, 6.987, 23.45], [10.372, 1.41, 21.638], [6.874, 1.415, 21.636], [1.686, 8.036, 19.425], [5.117, 7.971, 19.614], [1.762, 10.528, 19.723], [5.567, 2.17, 16.271], [10.374, 6.665, 21.632], [10.37, 9.386, 21.445], [5.122, 6.988, 23.445], [5.082, 6.485, 17.964], [8.621, 10.8, 21.932], [6.873, 2.891, 23.017], [5.134, 10.593, 19.812], [3.053, 3.911, 19.385], [8.528, 8.111, 19.513], [3.031, 1.528, 14.481], [3.373, 2.891, 23.016], [10.364, 10.557, 17.97], [3.371, 6.667, 21.631], [1.551, 5.303, 19.754], [0.938, 2.524, 16.71], [8.653, 1.044, 17.863], [8.623, 1.742, 23.451], [10.374, 8.133, 23.025], [1.623, 9.428, 23.401], [6.874, 8.136, 23.027], [5.264, 5.768, 16.133], [8.618, 9.427, 23.403], [8.54, 10.576, 19.784], [7.578, 3.824, 15.817], [10.379, 6.667, 14.663], [8.556, 1.393, 15.921], [8.324, 7.619, 12.295], [3.57, 3.86, 15.638], [6.404, 10.898, 14.723], [6.816, 5.055, 18.299], [8.929, 2.872, 18.434], [10.988, 3.791, 16.386], [10.778, 1.029, 14.599], [1.96, 8.992, 13.86], [1.909, 7.072, 15.941], [10.904, 4.76, 17.435], [6.506, 7.202, 14.652], [5.84, 2.96, 19.106], [3.409, 2.462, 17.996], [6.054, 4.292, 19.157]]}, "run_times": ["melt and quench of 2 cells with the learned potential PET-MAD, 64 runs (161 atoms): 2,412 to 5,776 s each on 4 vCPUs (AMD EPYC, Intel Xeon).", "r²SCAN relaxation, 127 runs (161 atoms): 145 to 1,361 s each on 16 vCPUs (AMD EPYC, Intel Xeon).", "HSE06 single point, 4 runs (161 atoms): 415 to 1,049 s each on 16 vCPUs (AMD EPYC, Intel Xeon)."]}